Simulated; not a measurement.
{"material": "Sr2Cu2O5", "space_group": "Pbam (55)", "method": "Plane-wave PAW DFT in our DFT code, on a perfect, fully ordered crystal, which may really be disordered, or stable only at another pressure or temperature. The main method, r²SCAN, relaxed it at 0 K within its space group, and searched its primitive cell for a lower electronic or magnetic state. Its Fermi surface is in r²SCAN, PBEsol, LAK (the meta-GGA of Lebeda, Aschebrock and Kümmel), HSE06 and r²SCAN with spin–orbit coupling, all from that structure and any moments, with no further search. Spin–orbit coupling is left out unless it's named. The interpolated bands were cut into sheets at a row of energies, for a thermal mean at 295 K, and Chambers's formula was summed over the electrons' semiclassical orbits on them, without magnetic breakdown. Except in any section on phonons, the scattering isn't calculated. Every state is assumed to have either the same mean free path λ or the same relaxation time, whose size then cancels from the weak-field Hall coefficient.", "definitions": "The Hall tensor R is that of E = (R B) × J, and is negative for electrons. Its mean is a third of its trace. The Hall density is 1/|eR|, from that mean, and counts the carriers only for a single round pocket. ρλ is the resistivity times an equal path, and its mean is that of the mean conductivity. The Hall mobility is the size of the mean R over the mean resistivity, so in an anisotropic metal it mixes directions. It's left out where the anisotropy is extreme, or puts it above the mobility for every choice of axes. The ballistic conductance is per area of the named plane. x lies along a, y in the plane of a and b, and z at right angles to both.", "tests": "Our tests, as shares of a Hall tensor's largest component (or of 0.5e-10 m³/C, if that is more), for assumed scattering: in the main method, finer meshes and sheets moved about 4,000 metals' tensors at 0 K by a median 0.3%, about one in 100 by over 10%, and the worst by 56%. Our own sum over the triangles stands in for the orbits where the usual sheets failed, where ρλ differs over tenfold between directions, or where the tensors at 0 and 295 K lie very far apart. In PBEsol, VASP with BoltzTraP2 repeated 131 cells of up to 8 atoms within a median 2.5% for equal paths and 5% for equal times, though a tenth were over about 20% off, and the worst 73%. The finer settings moved the mean transverse magnetoresistance at 100 T nm by a median 0.3% of itself and up to 20%, where it's over 0.001%. HSE06's k-mesh is twice as coarse as the others', and neither it nor the phonons' meshes were tested.", "lab_check": "Our Hall coefficients missed their lab check, which was fixed beforehand for equal paths. In 15 nonmagnetic compounds at room temperature, two of them silicides and none an aluminide, the main method's differed from the measured ones by a median 59%, with one sign wrong, and 5 of 14 elements' signs were wrong too. For equal times the compounds' differed by 57%, with no sign wrong. With the phonons' own scattering they differed by 39%, with no sign wrong, in the 14 that gave a value. Most of the measurements are of films or were read off figures, and three doubtful ones were left out. Other studies of three of our worst misses, which we looked for only afterwards, differ from those used by up to tenfold and lie nearer to ours, so these figures may overstate our errors up to twofold.", "doubts": ["Some of these results are doubtful; see the notes after them."], "with_the_phonons'_scattering": "Its phonons weren't calculated, so its stability is unchecked too.", "Hall_coefficient_at_295_K_for_assumed_scattering_1e-10_m3_C": {"r²SCAN": {"equal_mean_free_paths": {"field along a": -10.7, "field along b": -5.63, "field along c": 48.0, "mean": 10.6}, "equal_relaxation_times": {"field along a": -33.2, "field along b": -20.2, "field along c": 29.8, "mean": -7.88}}, "PBEsol": {"equal_mean_free_paths": {"field along a": 0.616, "field along b": 1.45, "field along c": 33.8, "mean": 11.9}, "equal_relaxation_times": {"field along a": -15.7, "field along b": -11.7, "field along c": 17.2, "mean": -3.39}}, "LAK": {"equal_mean_free_paths": {"field along a": -31.1, "field along b": -13.4, "field along c": 77.5, "mean": 11.0}, "equal_relaxation_times": {"field along a": -61.4, "field along b": -34.8, "field along c": 50.5, "mean": -15.2}}, "r²SCAN with spin–orbit coupling": {"equal_mean_free_paths": {"field along a": -14.6, "field along b": -6.1, "field along c": 52.3, "mean": 10.5}, "equal_relaxation_times": {"field along a": -35.8, "field along b": -20.4, "field along c": 34.1, "mean": -7.36}}}, "no_result": {"HSE06": "It has a gap, or at least no Fermi surface that could be resolved at 0 K."}, "its_mean_for_equal_paths": {"sign": "All 4 methods with a value have it positive, though they share that assumption.", "range_across_methods_1e-10_m3_C": 1.4, "as_percent_of_their_mean_size": 13.0, "equal_times_give_the_opposite_sign_in": ["r²SCAN", "PBEsol", "LAK", "r²SCAN with spin–orbit coupling"]}, "by_band_in_r²SCAN_for_equal_paths": {"about": "The bands near the Fermi level, upwards in energy, but for those with next to no part. Two that a screw axis sticks together on a face of the zone count as one.", "bands": [{"percent_of_the_conductivity": 0.0, "part_of_the_mean_Hall_coefficient_1e-10_m3_C": 0.008}, {"percent_of_the_conductivity": 44.6, "part_of_the_mean_Hall_coefficient_1e-10_m3_C": 27.1}, {"percent_of_the_conductivity": 55.4, "part_of_the_mean_Hall_coefficient_1e-10_m3_C": -16.6}]}, "magnetoresistance": {"about": "The rise of the resistivity in a field, in % and to no finer than 0.001, for equal paths. It depends only on the field times the path. A mean is over fields and currents along x, y and z. These values have no lab check.", "transverse_mean": {"r²SCAN": {"100 T nm": 1.2, "1000 T nm": 50.0}, "PBEsol": {"100 T nm": 0.81, "1000 T nm": 37.0}, "LAK": {"100 T nm": 1.5, "1000 T nm": 65.0}, "r²SCAN with spin–orbit coupling": {"100 T nm": 2.0, "1000 T nm": 60.0}}, "longitudinal_mean": {"r²SCAN": {"100 T nm": 0.38, "1000 T nm": 8.8}, "PBEsol": {"100 T nm": 0.25, "1000 T nm": 6.1}, "LAK": {"100 T nm": 0.41, "1000 T nm": 8.9}, "r²SCAN with spin–orbit coupling": {"100 T nm": 0.44, "1000 T nm": 8.3}}, "in_r²SCAN_at_100_T_nm": {"field along x": {"current along x": 0.41, "current along y": 1.1, "current along z": 1.0}, "field along y": {"current along x": 2.2, "current along y": 0.7, "current along z": 1.5}, "field along z": {"current along x": 0.58, "current along y": 0.56, "current along z": 0.02}}}, "Fermi_surface": {"r²SCAN": {"rho_lambda_1e-16_ohm_m2": {"along a": 77.6, "along b": 123.0, "along c": 29.7, "mean": 54.8}, "mean_speed_1e5_m_s": 2.5, "ballistic_conductance_1e15_S_m2": {"(001)": 0.199, "(100)": 0.101, "(010)": 0.0773, "(110)": 0.101, "(101)": 0.179, "(011)": 0.19, "(111)": 0.174}}, "PBEsol": {"rho_lambda_1e-16_ohm_m2": {"along a": 58.8, "along b": 106.0, "along c": 16.6, "mean": 34.6}, "mean_speed_1e5_m_s": 2.48, "ballistic_conductance_1e15_S_m2": {"(001)": 0.34, "(100)": 0.141, "(010)": 0.101, "(110)": 0.139, "(101)": 0.301, "(011)": 0.325, "(111)": 0.291}}, "LAK": {"rho_lambda_1e-16_ohm_m2": {"along a": 113.0, "along b": 170.0, "along c": 50.8, "mean": 87.1}, "mean_speed_1e5_m_s": 2.37, "ballistic_conductance_1e15_S_m2": {"(001)": 0.119, "(100)": 0.0677, "(010)": 0.053, "(110)": 0.0684, "(101)": 0.109, "(011)": 0.115, "(111)": 0.106}}, "r²SCAN with spin–orbit coupling": {"rho_lambda_1e-16_ohm_m2": {"along a": 78.5, "along b": 138.0, "along c": 29.9, "mean": 56.1}, "mean_speed_1e5_m_s": 2.46, "ballistic_conductance_1e15_S_m2": {"(001)": 0.196, "(100)": 0.0995, "(010)": 0.0711, "(110)": 0.0981, "(101)": 0.177, "(011)": 0.187, "(111)": 0.172}}}, "at_0_K": {"Hall_coefficient_1e-10_m3_C": {"r²SCAN": {"equal_mean_free_paths": {"field along a": -16.5, "field along b": -11.0, "field along c": 51.9, "mean": 8.14}, "equal_relaxation_times": {"field along a": -37.6, "field along b": -20.0, "field along c": 34.4, "mean": -7.74}}, "LAK": {"equal_mean_free_paths": {"field along a": -41.2, "field along b": -11.0, "field along c": 88.5, "mean": 12.1}, "equal_relaxation_times": {"field along a": -69.7, "field along b": -34.9, "field along c": 64.8, "mean": -13.3}}, "HSE06": "It has a gap, or at least no Fermi surface that could be resolved at 0 K.", "r²SCAN with spin–orbit coupling": {"equal_mean_free_paths": {"field along a": -17.4, "field along b": -11.7, "field along c": 55.8, "mean": 8.91}, "equal_relaxation_times": {"field along a": -37.7, "field along b": -20.0, "field along c": 38.6, "mean": -6.37}}}, "largest_change_of_a_component_with_finer_meshes_and_sheets_in_r²SCAN": {"equal_mean_free_paths": {"1e-10_m3_C": 0.12, "percent_of_the_largest_component": 0.2}, "equal_relaxation_times": {"1e-10_m3_C": 0.073, "percent_of_the_largest_component": 0.2}}}, "copper_calculated_likewise": {"Hall_coefficient_at_295_K_1e-10_m3_C": {"with_the_phonons'_scattering": {"r²SCAN": -0.399, "PBEsol": -0.389, "RPBE": -0.477}, "equal_mean_free_paths": {"r²SCAN": -0.357, "PBEsol": -0.358, "LAK": -0.35, "HSE06": -0.375}, "equal_relaxation_times": {"r²SCAN": -0.452, "PBEsol": -0.453, "LAK": -0.444, "HSE06": -0.472}}, "transverse_magnetoresistance_at_100_T_nm_percent": {"r²SCAN": 0.027, "PBEsol": 0.027, "LAK": 0.027, "HSE06": 0.028}}, "structure_in_r²SCAN": {"conventional_cell": {"lengths_A": [5.4807, 10.89, 3.7014], "angles_deg": [90.0, 90.0, 90.0]}, "primitive_vectors_A": [[5.4807, 0.0, 0.0], [0.0, 10.89, 0.0], [0.0, 0.0, 3.7014]], "fractional_sites": [["Sr", 0.2167, 0.135, 0.0], ["Sr", 0.7833, 0.865, 0.0], ["Sr", 0.2833, 0.635, 0.0], ["Sr", 0.7167, 0.365, 0.0], ["Cu", 0.2438, 0.3784, 0.5], ["Cu", 0.7562, 0.6216, 0.5], ["Cu", 0.2562, 0.8784, 0.5], ["Cu", 0.7438, 0.1216, 0.5], ["O", 0.0, 0.0, 0.5], ["O", 0.5, 0.5, 0.5], ["O", 0.2038, 0.4023, 0.0], ["O", 0.7962, 0.5977, 0.0], ["O", 0.2962, 0.9023, 0.0], ["O", 0.7038, 0.0977, 0.0], ["O", 0.0108, 0.7316, 0.5], ["O", 0.9892, 0.2684, 0.5], ["O", 0.4892, 0.2316, 0.5], ["O", 0.5108, 0.7684, 0.5]]}, "notes_on_the_results": {"doubts": ["It has a gap, or nearly one, in HSE06, so it may be no metal. A hybrid's coarse mesh can open a false gap.", "The mean Hall coefficient's sign depends on the scattering: r²SCAN's for equal paths is the opposite of that for equal times, and so may be wrong.", "In r²SCAN its bands' parts of the mean Hall coefficient for equal paths nearly cancel, so unequal scattering could change even its sign.", "In r²SCAN its ρλ differs 4.1-fold between directions, so a polycrystal's Hall coefficient can lie far from this mean."]}, "run_times": ["r²SCAN relaxation of the crystal, with a search for lower electronic states, in our DFT code (18 atoms): 208 s on 32 vCPUs (AMD EPYC).", "r²SCAN Fermi sheets at 295 K, with their orbits in a magnetic field, in our DFT code (18 atoms): 173 s on 16 vCPUs (Intel Xeon).", "r²SCAN Fermi sheets at 0 K, with their orbits in a magnetic field, in our DFT code, 2 runs (18 atoms): 78 to 135 s each on 16 vCPUs (AMD EPYC, Intel Xeon).", "PBEsol Fermi sheets at 295 K, with their orbits in a magnetic field, in our DFT code (18 atoms): 159 s on 16 vCPUs (Intel Xeon).", "LAK Fermi sheets at 295 K, with their orbits in a magnetic field, in our DFT code (18 atoms): 163 s on 16 vCPUs (Intel Xeon).", "LAK Fermi sheets at 0 K, with their orbits in a magnetic field, in our DFT code (18 atoms): 114 s on 16 vCPUs (Intel Xeon).", "HSE06 Fermi sheets at 295 K, with their orbits in a magnetic field, in our DFT code (18 atoms): 387 s on 16 vCPUs (Intel Xeon).", "HSE06 Fermi sheets at 0 K, with their orbits in a magnetic field, in our DFT code (18 atoms): 208 s on 16 vCPUs (AMD EPYC).", "r²SCAN with spin–orbit coupling Fermi sheets at 295 K, with their orbits in a magnetic field, in our DFT code (18 atoms): 365 s on 16 vCPUs (AMD EPYC).", "r²SCAN with spin–orbit coupling Fermi sheets at 0 K, with their orbits in a magnetic field, in our DFT code (18 atoms): 117 s on 16 vCPUs (AMD EPYC)."]}